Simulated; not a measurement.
{"formula": "Fr2BeH4", "space_group": "Pnma", "property": "vacancy", "of": {"defect": "Be vacancy", "charge": 0}, "method": {"name": "r²SCAN supercell, relaxed in a fixed cell", "program": "dft", "known_error": "In 25 pure metals the vacancy's energy was 0.3 eV from the measured one on average and up to 1.1 eV off, and five vacancies other than O's in compounds with a gap were 0.2 to 1.1 eV too low; no alloy or metallic compound was checked, and of magnetic compounds only two oxides, whose O vacancies were 0.3 and 0.9 eV too high."}, "notes": ["It is in a supercell of 84 atoms that repeats every 10.6 Å.", "In the compound the chemical potential of Be is at most its element's, and wherever it is lower, the vacancy costs less by as much.", "Only the neutral defect was calculated, though in a crystal with a gap a charged one may cost less.", "The values leave out spin–orbit coupling.", "The remaining notes are on the crystal's structure and ground state.", "Rough estimates, from structures that learned potentials relaxed, put some other structures of this formula higher, and DFT didn't calculate them.", "Nearly all the compounds of Fr from which the hull is built are copies of like elements' compounds, so a missing competing phase is likelier than usual.", "The gap in r²SCAN is typically 20 to 30% too narrow, by our tests."], "caution": "Some of these results are doubtful; see the notes after them.", "values": {"formation_energy_with_its_atom_put_in_its_element_eV": 2.21, "element_as": "hcp Be (space group P6_3/mmc)", "change_of_net_moment_muB": 0.0}, "structure": {"cell": {"a": 8.561, "b": 6.206, "c": 10.882}, "sites": [["Fr", "4c", 0.011, 0.25, 0.1803], ["Fr", "4c", 0.3456, 0.25, 0.905], ["Be", "4c", 0.2502, 0.25, 0.5884], ["H", "4c", 0.1948, 0.25, 0.4603], ["H", "4c", 0.4213, 0.25, 0.5957], ["H", "8d", 0.1893, 0.0569, 0.6496]], "relaxed_in": "r²SCAN", "starting_structure": "a guess, made by putting other elements into another crystal's structure, with its cell estimated from like compounds, by learned potentials and a fit to DFT's volumes"}, "ground_state": {"method": "r²SCAN", "program": "dft", "energy_above_hull_meV_per_atom": 0, "magnetic_order": "none"}, "notes_on_the_results": {"notes": ["With no atom moved, it would take 7.23 eV in a run without spin, and perhaps far less with spin.", "Relaxing moves the nearest atoms: 4 H by between 0.49 Å inwards and 0.56 Å outwards. That counts only the distance from the site, and the whole move is up to 1.93 Å. The distances that shorten by 0.4 Å or more, to under 3.6 Å, are 1 Fr–H from 3.43 to 2.97 Å, 1 Fr–H from 4.93 to 3.05 Å, 1 H–H from 2.39 to 0.79 Å and 1 H–H from 2.39 to 1.75 Å.", "The crystal's gap in r²SCAN is 4.52 eV, and the vacancy leaves 2.0 electrons in it, about 0.8 eV above the valence band, and 2.0 electrons in it, about 1.2 eV above the valence band.", "A learned potential (PET-OMat) didn't learn Fr, so DFT started from the undistorted crystal. There was no general search for other minima, and one may be lower. Four further starting structures for DFT had a new bond between two of the vacancy's anions. Those gave no clearly lower form. Also relaxed: the same site from a starting structure with bonded anions, 0.10 eV higher (its largest move is H's 2.12 Å, its shortest new contact is H–H at 0.80 Å and its highest filled level lies about 1.3 eV above the valence band)."]}, "run_times": {"this_property": ["Choice of a supercell: 2 s on 16 vCPUs (Intel Xeon).", "r²SCAN relaxation in a fixed cell, 6 runs (4 k-points): from 1.9 min (84 atoms, 4 steps) to 18 min (83 atoms, 24 steps) on 16 vCPUs, summing to 54 min.", "r²SCAN single point, 14 runs: from 60 s (84 atoms, 12 k-points) to 2.3 min (83 atoms, 4 k-points, spin-polarised) on 16 vCPUs (AMD EPYC), summing to 23 min.", "r²SCAN single point, 2 runs (28 atoms): 22 s (12 k-points) and 43 s (36 k-points) on 4 vCPUs (Intel Xeon).", "Together these used 21 vCPU-hours.", "Its runs, timed or not, include those on the perfect crystal, but not any shared ones behind its element's energy."]}}